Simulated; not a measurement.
{"formula": "YZr5O12", "space_group": "P1", "property": "surface energy and band edges", "of": {"face": "(0 1 -1)", "terminations": ["O, with O at 0.13 Å, O at 0.24 Å and Zr at 0.97 Å beneath it as cut", "2 O, with O at 0.55 Å beneath it as cut"]}, "method": {"name": "r²SCAN on a slab", "program": "dft"}, "notes": ["The cut breaks 17.4 Zr–O (2.10 to 2.32 Å) and 5.0 Y–O (2.44 to 2.54 Å) bonds per nm², for the two new faces together.", "The slab's two sides differ, so its energy and stress are their means, and any pair of numbers is in the order of the terminations.", "The slab is bare and stoichiometric. A learned potential (PET-OMat) chose its cut.", "The remaining notes are on the crystal's structure and ground state.", "Where the moments lie on non-metals, the gap in r²SCAN can be far narrower than a hybrid functional's.", "r²SCAN can choose the wrong magnetic order, or give one to a crystal that really has none."], "caution": "Some of these results are doubtful; see the notes after them.", "values": {"mean_surface_energy_J_per_m2": null, "ionisation_energy_eV": null, "electron_affinity_eV": null}, "structure": {"cell": {"a": 5.208, "b": 6.372, "c": 7.371, "alpha": 107.68, "beta": 90.59, "gamma": 113.01}, "sites": [["Y", "1a", 0, 0, 0], ["Zr", "1a", 0.0631, 0.0391, 0.5143], ["Zr", "1a", 0.346, 0.7063, 0.1787], ["Zr", "1a", 0.3553, 0.6761, 0.6393], ["Zr", "1a", 0.6889, 0.318, 0.839], ["Zr", "1a", 0.6961, 0.3375, 0.3588], ["O", "1a", 0.0029, 0.6427, 0.9738], ["O", "1a", 0.0753, 0.6946, 0.4027], ["O", "1a", 0.2668, 0.974, 0.7522], ["O", "1a", 0.2939, 0.0556, 0.2571], ["O", "1a", 0.3798, 0.399, 0.0015], ["O", "1a", 0.453, 0.3384, 0.6125], ["O", "1a", 0.5006, 0.5799, 0.3836], ["O", "1a", 0.532, 0.7352, 0.9198], ["O", "1a", 0.7491, 0.9858, 0.3006], ["O", "1a", 0.7742, 0.0038, 0.7105], ["O", "1a", 0.804, 0.2677, 0.0912], ["O", "1a", 0.9709, 0.3797, 0.5941]], "relaxed_in": "r²SCAN", "starting_structure": "a calculated one from the Alexandria database", "slab": {"atoms": 216, "thickness_A": 15.8, "surface_cell": {"a": 8.17, "b": 19.77, "gamma": 85.8}}}, "ground_state": {"method": "r²SCAN", "program": "dft", "energy_above_hull_meV_per_atom": 87, "magnetic_order": "ferromagnetic"}, "notes_on_the_results": {"notes": ["As cut, the slab has an electric field inside, from a polar cut or from charge that passes between its sides, and it wasn't relaxed. Another termination of this face needn't have one. Such a field tilts a slab's levels, and makes its energy depend on its thickness. So its figures are unreliable, and none is given as a value.", "The remaining notes are on the crystal's structure and ground state.", "The crystal's relaxation began in space group C2 with 18 atoms in the primitive cell, and didn't keep that symmetry."], "on_the_method": {"known_error": "None applies, since it gives no value."}}, "run_times": {"this_property": ["The learned potential PET-OMat, first guess at the structure, which DFT may not use (72 atoms): 15 s on 4 vCPUs (Intel Xeon).", "The learned potential PET-OMat, screening and relaxations of candidate slabs, 9 runs: from 8 s (at most 96 atoms) to 5.4 min (at most 200 atoms, 1 face) on 16 vCPUs, summing to 24 min.", "r²SCAN single point, 17 runs (spin-polarised): from 1.8 min (144 atoms, 6 k-points, cell with vacuum) to 17 min (216 atoms, 10 k-points, cell with vacuum) on 16 vCPUs, summing to 2.1 h.", "r²SCAN single point, 10 runs (spin-polarised): from 7.3 min (72 atoms, 336 k-points) to 27 min (216 atoms, 27 k-points, cell with vacuum) on 32 vCPUs (Intel Xeon), summing to 2.5 h.", "r²SCAN relaxation in a fixed cell (144 atoms, 6 k-points, spin-polarised, cell with vacuum, 10 steps): 11 min on 16 vCPUs (Intel Xeon).", "r²SCAN relaxation in a fixed cell, 2 runs (15 k-points, spin-polarised, cell with vacuum): 15 min (144 atoms, 6 steps) and 50 min (216 atoms, 12 steps) on 32 vCPUs (Intel Xeon).", "HSE06 single point with band energies (18 atoms, 48 k-points, bands at 3 k-points, spin-polarised): 1.8 min on 16 vCPUs (Intel Xeon).", "r²SCAN single point with band energies, 2 runs (18 atoms, bands at 1 k-point, spin-polarised): 11 s (48 k-points) and 22 s (112 k-points) on 16 vCPUs (Intel Xeon).", "HSE06 single point (144 atoms, 6 k-points, spin-polarised, cell with vacuum): 21 min on 32 vCPUs (Intel Xeon).", "Together these used 169 vCPU-hours.", "These runs were for 7 cuts of its faces together."]}}